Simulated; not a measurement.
{"formula": "Rb2LiFeF6", "space_group": "Fm-3m", "property": "band gap", "method": {"name": "HSE06, without phonons or spin–orbit coupling", "program": "dft", "known_error": "In our tests on 44 magnetic insulators of 3d metals, HSE06 missed the measured gap, mostly an edge of absorption, by 0.7 eV on average, and was usually too wide."}, "notes": ["Whether the gap is direct is judged in the zone of the magnetic cell, which is twice as large as the crystal's primitive cell and folds its bands.", "Excitations within a partly filled d shell can absorb light far below this gap.", "The remaining notes are on the crystal's structure and ground state.", "r²SCAN+U can choose the wrong magnetic order, or give one to a crystal that really has none."], "values": {"band_gap_eV": 5.15, "gap_type": "direct", "least_direct_gap_eV": 5.15, "sizes_of_the_largest_moments_within_atomic_spheres_μB": {"Fe": 4.13}}, "structure": {"cell": {"a": 8.202}, "sites": [["Rb", "8c", 0.25, 0.25, 0.25], ["Li", "4a", 0, 0, 0], ["Fe", "4b", 0.5, 0.5, 0.5], ["F", "24e", 0.2614, 0, 0]], "relaxed_in": "r²SCAN+U (U = 2.5 eV on Fe)", "starting_structure": "a calculated one from the Materials Cloud three-dimensional crystals database, as copied in the data set Massive Atomic Diversity"}, "ground_state": {"method": "r²SCAN+U", "program": "dft", "energy_above_hull_meV_per_atom": 0, "band_gap_eV": 3.82, "magnetic_order": "antiferromagnetic"}, "run_times": {"this_property": ["HSE06 single point (20 atoms, 32 k-points, spin-polarised): 23 s on 16 vCPUs (AMD EPYC)."]}}